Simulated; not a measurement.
{"material": "CuPd(110) on B-ended VB₂(0001) (aluminium diboride structure)", "family": "metal films on borides", "design": {"metal": "CuPd(110)", "substrate": "VB2(0001):B"}, "interface": "CuPd(110) on B-ended VB₂(0001) (aluminium diboride structure)", "metal_structure": "caesium chloride", "model": "A clean film on a clean face, at 0 K. It is strained to a common cell with at least six of its atoms to a layer, and never to a smaller one or a multiple of that, even where the two lattices match, so it usually meets the face at many different sites. The work of adhesion is the work to part them, or twice the metal's surface energy if that is less. The contact angle follows from it by the Young–Dupré equation.", "method": "r²SCAN+rVV10 with PAW at 450 eV, in the DFT code. The learned potential PET-MAD searched for the face's reconstruction and the film's placing, and DFT relaxed the lowest that it found, with the ceramic's lower half held and the film's outer layers rigid. There is no dipole correction. Each material's crystal and surface energy, and an insulator's band edges, were calculated once beforehand, and aren't among this design's timed runs.", "check_against_measurements": {"summary": "The work of adhesion was compared with published wetting, mostly read at second hand (Samsonov 1973, Passerone 2006 and 2007, and others). Nearly all is of liquid drops, whose works were divided by 0.78, the median ratio of the liquids' measured tensions to the calculated surface energies. On 18 pairs, changes were 1.21 J/m² off, against 1.36 for predicting none. All 18 were calculated to wet fully, though 13 were measured at over 90°, perhaps on oxidised faces. Each value is then twice the metal's surface energy, whatever the substrate. With one disputed pair, Cu on TiB₂, the method is no better than predicting no change. The height is unchecked. Those pairs are all on TiB₂, ZrB₂ and HfB₂, so the other borides are unchecked, as are films of Sb, Bi and compounds.", "properties": {"work of adhesion": {"bar": "missed, with an error in a change of 1.21 J/m² where at most 0.45 was allowed, and 55% of signs right where 80% were needed", "least_change_taken_as_resolved": "1.3 J/m²"}}}, "warnings": ["The film is perfectly ordered, and none of its elements is let gather at a face. Its contact angle is only formal."], "work_of_adhesion_J_per_m2": 3.78, "work_to_part_J_per_m2": 3.78, "work_to_part_before_sides_relax_J_per_m2": 3.93, "work_to_part_by_PET_MAD_J_per_m2": 3.18, "given_back_as_sides_relax_J_per_m2": {"film": 0.11, "ceramic": 0.04}, "contact_angle_degrees": 20, "metal_surface_energy_J_per_m2": 1.95, "ceramic_surface_energy_mean_of_both_faces_J_per_m2": 3.79, "first_layer_above_highest_ceramic_atom_angstrom": 1.86, "first_layer_to_nearest_ceramic_atom": {"Cu–B": {"least_angstrom": 2.07, "mean_angstrom": 2.15, "film_atoms": 6, "film_atoms_near_the_least": 6, "near_means_within_angstrom": 0.35}, "Cu–V": {"least_angstrom": 3.05, "mean_angstrom": 3.58, "film_atoms": 6, "film_atoms_near_the_least": 1, "near_means_within_angstrom": 0.35}, "Pd–B": {"least_angstrom": 2.14, "mean_angstrom": 2.21, "film_atoms": 6, "film_atoms_near_the_least": 6, "near_means_within_angstrom": 0.35}, "Pd–V": {"least_angstrom": 3.13, "mean_angstrom": 3.64, "film_atoms": 6, "film_atoms_near_the_least": 1, "near_means_within_angstrom": 0.35}}, "in_the_top_angstrom_of_a_cell_of_the_bare_face": "2 B", "area_angstrom2": 77.1, "film_principal_strains": [0.0266, 0.0059], "angle_as_laid_between_film_shortest_in_plane_bond_and_face_shortest_repeat_degrees": 19.1, "k_mesh": [5, 2, 1], "crystals": ["CuPd is indexed in Pm-3m, with a = 2.966 Å, as DFT relaxed it. It started from the Crystallography Open Database's entry 9008813, which PET-MAD relaxed first."], "structure_relaxed_by_PET_MAD": {"cell_angstrom": [[4.475, 2.584, 0.0], [-7.459, 12.919, 0.0], [0.0, 0.0, 26.625]], "elements": ["B", "B", "B", "B", "B", "B", "B", "B", "B", "B", "B", "B", "B", "B", "B", "B", "B", "B", "B", "B", "V", "V", "V", "V", "V", "V", "V", "V", "V", "V", "B", "B", "B", "B", "B", "B", "B", "B", "B", "B", "B", "B", "B", "B", "B", "B", "B", "B", "B", "B", "V", "V", "V", "V", "V", "V", "V", "V", "V", "V", "B", "B", "B", "B", "B", "B", "B", "B", "B", "B", "B", "B", "B", "B", "B", "B", "B", "B", "B", "B", "V", "V", "V", "V", "V", "V", "V", "V", "V", "V", "Pd", "Pd", "Pd", "Pd", "Pd", "Pd", "Cu", "Cu", "Cu", "Cu", "Cu", "Cu", "Pd", "Pd", "Pd", "Pd", "Pd", "Pd", "Cu", "Cu", "Cu", "Cu", "Cu", "Cu", "Pd", "Pd", "Pd", "Pd", "Pd", "Pd", "Cu", "Cu", "Cu", "Cu", "Cu", "Cu", "Pd", "Pd", "Pd", "Pd", "Pd", "Pd", "Cu", "Cu", "Cu", "Cu", "Cu", "Cu"], "positions_angstrom": [[-1.491, 11.18, 12.804], [-4.478, 11.176, 12.898], [-0.026, 8.633, 12.929], [-2.977, 8.62, 12.895], [1.492, 6.018, 12.879], [-1.48, 6.022, 12.883], [3.0, 3.452, 12.935], [0.002, 3.446, 12.823], [-2.969, 13.779, 12.896], [-5.986, 13.799, 12.922], [-4.491, 9.465, 12.933], [-2.964, 12.036, 12.916], [-2.984, 6.898, 12.88], [-1.494, 9.47, 12.817], [-1.467, 4.284, 12.915], [-0.008, 6.896, 12.881], [-0.0, 1.735, 12.796], [1.486, 4.296, 12.898], [-5.983, 12.058, 12.9], [-4.474, 14.659, 12.895], [-1.491, 12.926, 11.372], [-4.475, 12.919, 11.393], [0.003, 10.345, 11.368], [-2.979, 10.339, 11.373], [1.494, 7.751, 11.392], [-1.502, 7.735, 11.364], [2.979, 5.161, 11.368], [0.009, 5.187, 11.363], [4.473, 2.58, 11.372], [1.487, 2.583, 11.372], [-1.493, 11.199, 9.86], [-4.476, 11.2, 9.867], [0.0, 8.612, 9.869], [-2.984, 8.614, 9.862], [1.493, 6.032, 9.863], [-1.493, 6.029, 9.864], [2.983, 3.444, 9.866], [-0.0, 3.446, 9.86], [-2.985, 13.781, 9.869], [1.493, 0.86, 9.872], [-4.475, 9.476, 9.867], [-2.985, 12.06, 9.872], [-2.985, 6.889, 9.864], [-1.491, 9.474, 9.86], [-1.492, 4.309, 9.868], [0.002, 6.892, 9.864], [0.001, 1.722, 9.86], [1.492, 4.306, 9.862], [-5.966, 12.058, 9.869], [2.983, 1.72, 9.868], [-5.967, 10.335, 8.37], [-4.475, 12.919, 8.37], [-4.475, 7.751, 8.37], [-2.983, 10.335, 8.37], [-2.983, 5.167, 8.37], [-1.492, 7.751, 8.37], [-1.492, 2.584, 8.37], [-0.0, 5.167, 8.37], [0.0, 0.0, 8.37], [1.492, 2.584, 8.37], [-1.493, 11.197, 6.822], [-4.477, 11.197, 6.822], [-0.002, 8.613, 6.822], [-2.985, 8.613, 6.822], [1.49, 6.029, 6.822], [-1.493, 6.029, 6.822], [2.982, 3.446, 6.822], [-0.002, 3.446, 6.822], [-2.985, 13.78, 6.822], [1.49, 0.862, 6.822], [-4.476, 9.474, 6.821], [-2.985, 12.058, 6.821], [-2.985, 6.891, 6.821], [-1.493, 9.474, 6.821], [-1.493, 4.307, 6.821], [-0.001, 6.891, 6.821], [-0.001, 1.723, 6.821], [1.49, 4.307, 6.821], [-5.968, 12.058, 6.821], [2.982, 1.723, 6.821], [-1.494, 12.919, 5.5], [-4.477, 12.919, 5.5], [-0.002, 10.336, 5.5], [-2.985, 10.336, 5.5], [1.49, 7.752, 5.5], [-1.494, 7.752, 5.5], [2.981, 5.168, 5.5], [-0.002, 5.168, 5.5], [4.473, 2.584, 5.5], [1.49, 2.584, 5.5], [4.645, 3.89, 14.878], [-0.008, 15.5, 14.581], [1.862, 5.154, 14.908], [1.103, 10.361, 14.905], [3.731, 9.07, 14.944], [-1.708, 11.658, 14.878], [4.118, 6.442, 14.83], [6.904, 5.161, 14.833], [1.501, 7.76, 14.377], [0.53, 12.921, 14.838], [3.304, 11.693, 14.834], [-2.26, 14.234, 14.896], [5.565, 5.805, 16.93], [3.846, 1.988, 16.956], [2.769, 7.14, 16.886], [1.875, 12.324, 16.937], [0.194, 8.41, 16.888], [-0.883, 13.565, 16.951], [3.31, 4.562, 16.968], [6.141, 3.217, 16.868], [5.043, 8.37, 17.021], [-0.347, 10.989, 16.958], [2.399, 9.756, 17.018], [1.296, 14.918, 16.878], [4.72, 3.911, 19.028], [-0.003, 15.538, 19.028], [1.986, 5.203, 19.028], [0.991, 10.371, 19.028], [3.726, 9.079, 19.028], [-1.744, 11.663, 19.028], [4.223, 6.495, 19.028], [6.958, 5.203, 19.028], [1.488, 7.787, 19.028], [0.494, 12.954, 19.028], [3.229, 11.662, 19.028], [-2.241, 14.246, 19.028], [5.591, 5.849, 21.125], [3.85, 1.974, 21.125], [2.856, 7.141, 21.125], [1.861, 12.308, 21.125], [0.121, 8.433, 21.125], [-0.873, 13.6, 21.125], [3.353, 4.557, 21.125], [6.088, 3.265, 21.125], [5.094, 8.433, 21.125], [-0.376, 11.017, 21.125], [2.359, 9.725, 21.125], [1.364, 14.892, 21.125]]}, "structure_relaxed_by_DFT": {"cell_angstrom": [[4.475, 2.584, 0.0], [-7.459, 12.919, 0.0], [0.0, 0.0, 26.625]], "elements": ["B", "B", "B", "B", "B", "B", "B", "B", "B", "B", "B", "B", "B", "B", "B", "B", "B", "B", "B", "B", "V", "V", "V", "V", "V", "V", "V", "V", "V", "V", "B", "B", "B", "B", "B", "B", "B", "B", "B", "B", "B", "B", "B", "B", "B", "B", "B", "B", "B", "B", "V", "V", "V", "V", "V", "V", "V", "V", "V", "V", "B", "B", "B", "B", "B", "B", "B", "B", "B", "B", "B", "B", "B", "B", "B", "B", "B", "B", "B", "B", "V", "V", "V", "V", "V", "V", "V", "V", "V", "V", "Pd", "Pd", "Pd", "Pd", "Pd", "Pd", "Cu", "Cu", "Cu", "Cu", "Cu", "Cu", "Pd", "Pd", "Pd", "Pd", "Pd", "Pd", "Cu", "Cu", "Cu", "Cu", "Cu", "Cu", "Pd", "Pd", "Pd", "Pd", "Pd", "Pd", "Cu", "Cu", "Cu", "Cu", "Cu", "Cu", "Pd", "Pd", "Pd", "Pd", "Pd", "Pd", "Cu", "Cu", "Cu", "Cu", "Cu", "Cu"], "positions_angstrom": [[-1.495, 11.187, 12.802], [-4.473, 11.174, 12.874], [-0.019, 8.631, 12.92], [-2.974, 8.622, 12.884], [1.487, 6.021, 12.868], [-1.486, 6.023, 12.871], [2.994, 3.457, 12.919], [0.005, 3.443, 12.808], [-2.97, 13.785, 12.878], [-5.989, 13.799, 12.9], [-4.488, 9.464, 12.924], [-2.965, 12.039, 12.904], [-2.982, 6.899, 12.873], [-1.498, 9.476, 12.801], [-1.476, 4.287, 12.917], [-0.008, 6.897, 12.869], [0.001, 1.732, 12.797], [1.481, 4.298, 12.888], [-5.985, 12.054, 12.877], [-4.48, 14.666, 12.877], [-1.49, 12.929, 11.357], [-4.476, 12.919, 11.384], [0.005, 10.33, 11.355], [-2.985, 10.334, 11.351], [1.491, 7.751, 11.372], [-1.496, 7.738, 11.352], [2.976, 5.173, 11.354], [0.002, 5.181, 11.352], [4.472, 2.574, 11.356], [1.49, 2.585, 11.35], [-1.493, 11.197, 9.859], [-4.475, 11.198, 9.862], [0.001, 8.61, 9.864], [-2.984, 8.611, 9.858], [1.491, 6.031, 9.862], [-1.493, 6.029, 9.86], [2.983, 3.444, 9.861], [-0.002, 3.446, 9.859], [-2.985, 13.78, 9.863], [1.492, 0.86, 9.867], [-4.476, 9.474, 9.862], [-2.985, 12.058, 9.867], [-2.984, 6.888, 9.862], [-1.491, 9.473, 9.859], [-1.493, 4.308, 9.864], [-0.0, 6.89, 9.86], [0.0, 1.722, 9.859], [1.491, 4.308, 9.858], [-5.966, 12.058, 9.862], [2.982, 1.721, 9.862], [-5.967, 10.335, 8.37], [-4.475, 12.919, 8.37], [-4.475, 7.751, 8.37], [-2.983, 10.335, 8.37], [-2.983, 5.167, 8.37], [-1.492, 7.751, 8.37], [-1.492, 2.584, 8.37], [0.0, 5.167, 8.37], [0.0, 0.0, 8.37], [1.492, 2.584, 8.37], [-1.493, 11.197, 6.822], [-4.477, 11.197, 6.822], [-0.002, 8.613, 6.822], [-2.985, 8.613, 6.822], [1.49, 6.029, 6.822], [-1.493, 6.029, 6.822], [2.982, 3.446, 6.822], [-0.002, 3.446, 6.822], [-2.985, 13.78, 6.822], [1.49, 0.862, 6.822], [-4.476, 9.474, 6.821], [-2.985, 12.058, 6.821], [-2.985, 6.891, 6.821], [-1.493, 9.474, 6.821], [-1.493, 4.307, 6.821], [-0.001, 6.891, 6.821], [-0.001, 1.723, 6.821], [1.49, 4.307, 6.821], [-5.968, 12.058, 6.821], [2.982, 1.723, 6.821], [-1.494, 12.919, 5.5], [-4.477, 12.919, 5.5], [-0.002, 10.336, 5.5], [-2.985, 10.336, 5.5], [1.49, 7.752, 5.5], [-1.494, 7.752, 5.5], [2.981, 5.168, 5.5], [-0.002, 5.168, 5.5], [4.473, 2.584, 5.5], [1.49, 2.584, 5.5], [4.738, 3.927, 14.881], [-0.015, 15.517, 14.512], [1.967, 5.169, 14.869], [0.993, 10.365, 14.867], [3.725, 9.069, 14.913], [-1.753, 11.615, 14.88], [4.201, 6.497, 14.806], [6.997, 5.192, 14.825], [1.493, 7.766, 14.421], [0.464, 12.934, 14.822], [3.231, 11.626, 14.807], [-2.252, 14.225, 14.867], [5.592, 5.813, 16.892], [3.87, 1.991, 16.916], [2.8, 7.139, 16.847], [1.852, 12.32, 16.894], [0.168, 8.41, 16.846], [-0.894, 13.559, 16.911], [3.339, 4.556, 16.937], [6.168, 3.22, 16.859], [5.074, 8.382, 16.951], [-0.369, 10.99, 16.941], [2.37, 9.75, 16.949], [1.282, 14.913, 16.854], [4.72, 3.906, 18.961], [-0.003, 15.532, 18.961], [1.986, 5.198, 18.961], [0.991, 10.365, 18.961], [3.726, 9.073, 18.961], [-1.744, 11.657, 18.961], [4.223, 6.49, 18.961], [6.958, 5.198, 18.961], [1.488, 7.781, 18.961], [0.494, 12.949, 18.961], [3.229, 11.657, 18.961], [-2.241, 14.241, 18.961], [5.59, 5.844, 21.058], [3.85, 1.968, 21.058], [2.856, 7.135, 21.058], [1.861, 12.303, 21.058], [0.121, 8.427, 21.058], [-0.874, 13.595, 21.058], [3.353, 4.552, 21.058], [6.088, 3.26, 21.058], [5.093, 8.427, 21.058], [-0.376, 11.011, 21.058], [2.359, 9.719, 21.058], [1.364, 14.887, 21.058]]}, "run_times": ["search of a film's placings with PET-MAD (138 atoms): 99 s on 16 vCPUs (AMD EPYC).", "r²SCAN+rVV10 relaxation of a slab, 5 runs (48 to 138 atoms): 65 to 308 s each on 16 vCPUs (AMD EPYC, Intel Xeon)."]}